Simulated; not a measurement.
{"formula": "CH4LiN3", "space_group": "P2_1/c", "property": "electronic permittivity and Born charges", "method": {"name": "HSE06 perturbation theory, with the ions held, on the structure from r²SCAN+rVV10", "program": "dft", "known_error": "In our tests of HSE06 on 19 crystals without moments, the electronic permittivity was typically 2% from the measured one, and at worst 35% too low, but no tested crystal was molecular or hydrogen-bonded."}, "notes": ["The indices and the reflectance, at normal incidence, hold well below the gap and above the vibrations, and the polarisability is by Clausius and Mossotti's relation. A single permittivity is a mean over directions, and the single index and the reflectance follow from the mean electronic permittivity. The principal indices are listed lowest first, and the birefringence is their spread.", "Tensors have x along a and y in the plane of a and b, and a Born tensor is that of the atom at its site's listed position, with a row for each direction of the field. An element's sites are numbered in the structure's order.", "The structure's stability wasn't tested in HSE06.", "The remaining notes are on the crystal's structure and ground state.", "The gap in r²SCAN+rVV10 is typically 20 to 30% too narrow, by our tests."], "structure": {"cell": {"a": 7.145, "b": 4.473, "c": 8.98, "beta": 102.9}, "sites": [["Li", "4e", 0.1498, 0.1202, 0.4806], ["C", "4e", 0.2502, 0.6297, 0.699], ["N", "4e", 0.1184, 0.6593, 0.1554], ["N", "4e", 0.3136, 0.0131, 0.0803], ["N", "4e", 0.3194, 0.5487, 0.8437], ["H", "4e", 0.0889, 0.565, 0.251], ["H", "4e", 0.3163, 0.631, 0.4912], ["H", "4e", 0.4244, 0.1075, 0.3493], ["H", "4e", 0.4389, 0.1284, 0.1151]], "relaxed_in": "r²SCAN+rVV10", "starting_structure": "a measured one from the Crystallography Open Database"}, "values": {"electronic_permittivity": 2.77, "refractive_index": 1.66, "principal_refractive_indices": [1.628, 1.634, 1.726], "birefringence": 0.098, "reflectance_below_the_gap": 0.062, "electronic_polarisability_Å3_per_formula_unit": 6.19, "electronic_permittivity_tensor": [[2.66, 0, 0.06], [0, 2.67, 0], [0.06, 0, 2.97]], "born_charges_e": [{"site": "Li", "mean": 1.04, "tensor": [[0.96, -0.05, 0.12], [-0.05, 1.02, -0.08], [0.02, 0.01, 1.14]]}, {"site": "C", "mean": 1.71, "tensor": [[1.34, -1.28, 0.17], [-1.13, 1.29, -0.27], [0.09, -0.4, 2.51]]}, {"site": "N1", "mean": -1.4, "tensor": [[-1.63, -0.62, -0.32], [-0.56, -1.56, -0.38], [-0.36, -0.42, -1.02]]}, {"site": "N2", "mean": -1.23, "tensor": [[-0.87, -0.34, 0.37], [-0.11, -1.17, 0.32], [0.24, 0.24, -1.64]]}, {"site": "N3", "mean": -1.47, "tensor": [[-1.03, -0.02, -0.44], [-0.13, -1.13, 0.44], [-0.13, 0.16, -2.25]]}, {"site": "H1", "mean": 0.24, "tensor": [[0.37, 0.04, 0.05], [0.02, 0.33, 0.03], [0.02, -0.01, 0.02]]}, {"site": "H2", "mean": 0.51, "tensor": [[0.21, 0.12, -0.09], [0.13, 0.48, -0.25], [0, -0.4, 0.84]]}, {"site": "H3", "mean": 0.21, "tensor": [[0.2, -0.12, 0.09], [-0.14, 0.22, 0.09], [0, 0.05, 0.22]]}, {"site": "H4", "mean": 0.38, "tensor": [[0.46, 0.25, 0.05], [0.11, 0.51, -0.03], [0.12, 0.03, 0.18]]}]}, "ground_state": {"method": "r²SCAN+rVV10", "program": "dft", "energy_above_hull_meV_per_atom": 10, "magnetic_order": "none"}, "notes_on_the_results": {"notes": ["Light that passes straight through the layers has indices of 1.634 and 1.709, which differ by 0.075."]}, "run_times": {"this_property": ["HSE06 single point (36 atoms, 12 k-points): 10 s on 16 vCPUs (AMD EPYC).", "HSE06 DFPT permittivity and Born charges with their ground state (36 atoms, 12 k-points, further k-points of its own for the field's response): 94 s on 16 vCPUs (Intel Xeon).", "Together these used 28 vCPU-minutes."]}}